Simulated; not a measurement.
{"title": "Dissociative adsorption, on bare monoclinic ZrO₂(-111): SiH₂Cl₂ dissociates at its bond to Cl", "sort": "dissociative adsorption", "process": "Steps of this sort occur in chemical vapour and atomic layer deposition. These molecules and this surface are one of many combinations that were calculated for comparison, and need not be a working process.", "equation": "SiH₂Cl₂ → SiH₂Cl* + Cl*", "notation": "A star marks what is bound to the surface.", "surface": "bare monoclinic ZrO₂(-111)", "molecules": ["SiH₂Cl₂, dichlorosilane (DCS)"], "series": [{"series": "on several surfaces: SiH₂Cl₂ dissociates at its bond to Cl", "what_changes": "the surface", "here": "bare monoclinic ZrO₂(-111)"}, {"series": "on bare monoclinic ZrO₂(-111): SiH₂L₂ dissociates at its bond to L", "what_changes": "the ligand L", "here": "Cl"}, {"series": "on bare monoclinic ZrO₂(-111): a precursor of Si dissociates at its bond to Cl", "what_changes": "the rest of the precursor", "here": "SiH₂Cl₂"}], "method": {"slab": "The slab was cut from the bulk crystal, with 3 trilayers, of which the lowest is held. Its back is bare and relaxed. The cell has r²SCAN+rVV10's own lattice constants. For this record DFT relaxed all but the 36 held atoms of the slab's 108 (Zr₃₆O₇₂), in a periodic cell of 11.97 by 12.18 Å at 114° (1.33 nm²) that is 27.5 Å high. Any DFT that went into making the slab beforehand, as for its lattice constants, was done in our DFT code, another plane-wave PAW code.", "dft": "Plane-wave PAW DFT in VASP 6.6.1, with a cutoff of 500 eV, the Γ point alone, Gaussian smearing of 0.01 eV and a dipole correction. Each gas is one molecule in a box, at the same cutoff. The PAW datasets are VASP's Cl_h, H_GW, O_GW_new, Si and Zr_sv_GW, whose projectors are applied in real space on slabs. Structures were converged on r²SCAN+rVV10's own forces, to 0.03 eV/Å unless a doubt says otherwise, by our optimiser, in which a learned potential only chooses the next point. Each energy is then a single point from a fresh start, with its total moment held at a whole number. Where a closed shell on a slab had orbitals that polarise easily, or a narrow gap, a start with opposed moments was tried too, and a triplet if that won, if the gap was narrow or, in r²SCAN+rVV10, if one atom had filled and empty levels close together. A molecule with a small gap was tried at other total moments. Other methods began from r²SCAN+rVV10's moments, and on a slab kept an open shell's total. The lowest state is given, and that search can miss a lower one. The values in HSE06-D3(BJ), rev-vdW-DF2 and RPBE are such single points on r²SCAN+rVV10's structures, and not those methods' own minima or saddles. RPBE has no dispersion term, so can put a state that dispersion binds, as it does a large adsorbed molecule, far too high. Short launches in RPBE start each run, seed its spins, and print the charges of r²SCAN+rVV10's orbitals, which they then hold still. Their energies and forces, of which VASP can warn, aren't used.", "search": "Paths were searched with the potential PET-MAD (PET-MAD-S 1.6, learned from r²SCAN without spin), with D3(BJ) added. From 16 choices of reacting atoms it relaxed 302 poses with the bonds half made, tried to climb from 53 of them to saddles, and drove the bonds from 20 other starts, and found 19 paths, repeats included. The choices were of these sorts: with the molecule's Si brought to an O atom bonded to two Zr, and its Cl to a Zr atom bonded to six O, across the bond between those; with the molecule's Si brought to an O atom bonded to two Zr, and its Cl to a Zr atom bonded to six O; with the molecule's Si brought to an O atom bonded to three Zr, and its Cl to a Zr atom bonded to six O, across the bond between those; with the molecule's Si brought to an O atom bonded to three Zr, and its Cl to a Zr atom bonded to six O; with the molecule's Si brought to an O atom bonded to four Zr, and its Cl to a Zr atom bonded to six O; with the molecule's Si brought to an O atom bonded to four Zr, and its Cl to a Zr atom bonded to six O, across the bond between those. A second learned potential made 165 further searches for saddles and relaxed 200 poses of the adsorbed gas. One of the lowest paths was then tried in DFT. A lower path, or another reaction altogether, may exist. Any barrier between the gas and the path's start wasn't searched for in DFT.", "zero_point_terms": "They are harmonic, from the vibrations of 13 atoms at and around the reacting bonds, with all the others held. Each is for r²SCAN+rVV10's own states, and needn't suit a method whose value is between others. DFT's are from central differences of 0.03 Å, which soften the turning of an X–H, so that a free H₂'s or HF's reads up to about 200i cm⁻¹. "}, "known_errors": ["This sort of step missed our check against measurements. Against 2 measured activation energies of water's and methanol's sticking on Si(001), with zero-point terms added, r²SCAN+rVV10 was off by 0.45 eV on average (123% of their mean size), and too low in each. On the same structures the error was 0.27 eV (74%) in HSE06-D3(BJ), 0.33 eV (92%) in rev-vdW-DF2, 0.15 eV (40%) in RPBE. An apparent activation energy of sticking is only a rough measure of the saddle's energy from the gas. No precursor was checked. These checks, and any counts of repeated searches, are from calculations in our DFT code, another code. On our DFT code's structures for 81 cases, VASP's barriers and energies differed from that code's by a mean 0.016 eV in r²SCAN+rVV10 (1.4% of their mean size), by 0.009 eV or less in HSE06-D3(BJ) and RPBE (under 1%), and by 0.031 eV in rev-vdW-DF2 (3%). In the 38 quickest of 64 cases that were repeated whole, r²SCAN+rVV10's values differed by a median 0.013 eV (1%). But three of those searches ended with another path or site, and had values up to fourfold, or 1.5 eV, apart.", "In 97 random steps of this kind, searched with one potential, a second search with twice the tries found a path more than 0.1 eV lower, or one with no barrier, in 16, where barriers averaged 0.9 eV. Three slower ones hadn't ended, and neither search can find a mechanism that wasn't among its routes.", "In our DFT code, a finer k-mesh moved barriers and reaction energies by under 0.01 eV on average (under 1%), and by 0.17 eV at most.", "Energies are electronic ones, extrapolated to no smearing, with no zero-point, thermal or entropy terms and no spin–orbit coupling. They hold for this slab and coverage, and the slab's size wasn't varied for this case."], "doubts": ["Some of these results are doubtful; see the notes after them."], "reacting_bonds": {"site_and_mechanism": "with the molecule's Si brought to an O atom bonded to two Zr, and its Cl to a Zr atom bonded to six O, across the bond between those", "bonds_to_form": ["Si109–O107", "Cl113–Zr97"], "bonds_to_break": ["Si109–Cl113"], "bonds_free_to_break_or_stay": ["O107–Zr97"]}, "outcome": "No barrier was found along this path. DFT followed it downhill to the reacted state. It starts 0.32 eV below the reactants apart, with the gas's nearest atom 3.2 Å from one of the surface's. The gas can also stay whole, as the adsorbed complex, and the barrier from that is unknown.", "values": [{"quantity": "barrier from the path's start to its end", "definition": "No saddle was found, in r²SCAN+rVV10. The other methods didn't test that.", "eV": {"r²SCAN+rVV10": 0.0}}, {"quantity": "adsorption energy", "definition": "The energy of the adsorbed complex less that of the reactants apart. It's negative where the gas binds. In that state O107–Si109 formed already, though none of the step's bonds has parted. Places near the reacting sites were searched, and DFT also began from the lowest pose of a separate search over the whole face.", "eV": {"r²SCAN+rVV10": -1.5, "HSE06-D3(BJ)": -1.74, "rev-vdW-DF2": -1.25, "RPBE": -0.01}, "agreement": "The slab's 3 methods with dispersion agree on the sign, and span 0.49 eV, or 33% of r²SCAN+rVV10's value.", "zero_point_term_to_add_eV": {"r²SCAN+rVV10": 0.05}}, {"quantity": "reaction energy", "definition": "The energy of the path's end less that of the reactants apart. It's negative where the step releases energy. The product is the minimum in which this path ends, and may not be the lowest.", "eV": {"r²SCAN+rVV10": -2.24, "HSE06-D3(BJ)": -2.47, "rev-vdW-DF2": -1.96, "RPBE": -0.73}, "agreement": "The slab's 3 methods with dispersion agree on the sign, and span 0.51 eV, or 23% of r²SCAN+rVV10's value. RPBE, without dispersion, has the same sign as r²SCAN+rVV10.", "zero_point_term_to_add_eV": {"r²SCAN+rVV10": 0.06}}, {"quantity": "reaction energy to the lowest product found", "definition": "The same equation's energy, to the lowest product of a separate search over sites and conformers, which a learned potential proposed and DFT relaxed. No path to that product was calculated. This case's series take this value. Its route or site, before it relaxed: with the molecule's Si brought to an O atom bonded to two Zr, and its Cl to a Zr atom bonded to six O, across the bond between those. In it Zr97 is bonded to O73, O76, O94, O100, O103, O107 and Cl113; O107 is bonded to Si109, Zr97 and Zr83; Si109 is bonded to H111, H110, O107 and Cl112; Cl113 is bonded to Zr90 and Zr97.", "eV": {"r²SCAN+rVV10": -2.62, "HSE06-D3(BJ)": -2.78, "rev-vdW-DF2": -2.32, "RPBE": -0.95}, "agreement": "The slab's 3 methods with dispersion agree on the sign, and span 0.46 eV, or 18% of r²SCAN+rVV10's value. RPBE, without dispersion, has the same sign as r²SCAN+rVV10."}], "notes": ["HSE06-D3(BJ)'s exact exchange is on VASP's coarser grid (PRECFOCK = Fast). "], "states": {"about": "All of these are r²SCAN+rVV10's, unless a key names another method. An atom's number is its place in the cell, and a bonded neighbour is any atom within about 1.3 times the sum of the covalent radii, which at a saddle can be a mere contact. Energies count from the surface before the step, with any arriving gas far away. Stiff vibrations are the harmonic ones above 1300 cm⁻¹, of the atoms around the reacting bonds alone. A slab's gap and edges are those of the whole thin slab at its k-points, surface states and underside included, so they aren't the material's own. Where a molecule has no bound empty level, its LUMO is a state of its box. The dipole is the whole cell's, and is positive where its positive end is on top. Bader's charges are from VASP's smooth valence density, in basins that critic2 found, and in tests lay up to 0.23 e from those of our DFT code (about 6% of Si's, and 10% of H's). ", "in_order": [{"state": "the surface before the step", "is": "a minimum", "lengths_Å": {"O107–Zr97": 1.98}, "bonded_neighbours_Å": {"Zr97": "O107 1.98, O73 2.00, O94 2.13, O76 2.26, O103 2.27, O100 2.28", "O107": "Zr97 1.98, Zr83 1.98"}, "bader_charges_e": {"Zr97": 2.64, "O107": -1.21}, "gap_eV": {"r²SCAN+rVV10": 4.16, "HSE06-D3(BJ)": 5.25}, "band_edges_from_the_vacuum_eV": {"r²SCAN+rVV10": {"highest_filled": -6.88, "lowest_empty": -2.72}, "HSE06-D3(BJ)": {"highest_filled": -7.57, "lowest_empty": -2.32}}, "dipole_e_Å": 0.0}, {"state": "the arriving gas", "is": "a molecule of SiH₂Cl₂", "lengths_Å": {"Si109–Cl113": 2.04}, "stiff_vibrations_per_cm": [2263, 2276], "bonded_neighbours_Å": {"Si109": "H110 1.47, H111 1.47, Cl112 2.04, Cl113 2.04", "Cl113": "Si109 2.04"}, "bader_charges_e": {"Si109": 2.75, "Cl113": -0.75}, "homo_lumo_gap_eV": {"r²SCAN+rVV10": 7.39, "HSE06-D3(BJ)": 8.03}}, {"state": "the adsorbed complex", "is": "a minimum off the path, the lowest that was found with the gas whole and none of the step's bonds parted, which may lie at another site", "energy_eV": -1.5, "lengths_Å": {"Si109–Cl113": 2.19, "Si109–O107": 1.64, "H111–Zr97": 2.07}, "stiff_vibrations_per_cm": [1361, 1553, 2239], "bonded_neighbours_Å": {"Zr97": "O94 2.05, O73 2.08, O76 2.16, O103 2.22, O107 2.26, O100 2.27, H111 2.07", "O107": "Si109 1.64, Zr83 2.13, Zr97 2.26", "Si109": "H110 1.47, H111 1.65, O107 1.64, Cl112 2.18, Cl113 2.19", "H111": "Si109 1.65, Zr97 2.07", "Cl113": "Si109 2.19, Zr89 2.86"}, "bader_charges_e": {"Zr97": 2.63, "O107": -1.5, "Si109": 2.86, "H111": -0.65, "Cl113": -0.75, "sum over the atoms from the gas": 0.08}, "gap_eV": {"r²SCAN+rVV10": 3.89, "HSE06-D3(BJ)": 4.85}, "dipole_e_Å": -0.4, "other_bonds_since_the_reactants": "Zr89–Cl113 and Zr97–H111 formed"}, {"state": "the path's start", "is": "no minimum, but the point from which DFT's free relaxation began, as the potential's search placed it", "energy_eV": -0.32, "lengths_Å": {"Si109–O107": 3.54, "Cl113–Zr97": 3.88, "Si109–Cl113": 2.05, "O107–Zr97": 1.99}}, {"state": "the path's end", "is": "a minimum", "energy_eV": -2.24, "lengths_Å": {"Si109–O107": 1.62, "Cl113–Zr97": 2.48, "Si109–Cl113": 3.38, "O107–Zr97": 2.31}, "stiff_vibrations_per_cm": [2265, 2311], "bonded_neighbours_Å": {"Zr97": "O94 2.08, O73 2.14, O76 2.15, O103 2.20, O107 2.31, O100 2.32, Cl113 2.48", "O107": "Si109 1.62, Zr83 2.20, Zr97 2.31", "Si109": "H110 1.47, H111 1.47, O107 1.62, Cl112 2.12", "Cl113": "Zr97 2.48"}, "bader_charges_e": {"Zr97": 2.66, "O107": -1.53, "Si109": 2.82, "Cl113": -0.69, "sum over the atoms from the gas": 0.11}, "gap_eV": {"r²SCAN+rVV10": 3.81, "HSE06-D3(BJ)": 4.82}, "dipole_e_Å": -0.26, "other_bonds_since_the_reactants": "Zr89–Cl112 formed"}]}, "structures": {"about": "Positions in Å of the reacting groups and the atoms that hold them, with the vacuum along +z. The slab is periodic in its plane, so two bonded atoms may be printed a cell apart. The minima and saddles are r²SCAN+rVV10's.", "the path's start": "O73 0.40 10.19 12.34; O76 -2.40 11.05 12.67; Zr83 2.10 9.25 13.39; Zr89 2.70 13.18 13.39; O94 0.77 12.64 13.89; Zr97 -0.52 10.96 13.95; O100 -1.75 9.06 14.29; O103 -1.68 12.87 14.37; O107 1.01 10.07 14.84; Si109 0.77 10.48 18.36; H110 0.56 9.06 18.02; H111 1.96 11.07 17.74; Cl112 0.94 10.64 20.38; Cl113 -0.89 11.54 17.77", "the path's end": "O73 0.40 10.03 12.44; O76 -2.37 11.04 12.71; Zr83 2.17 9.16 13.26; Zr89 2.69 13.14 13.44; O94 0.70 12.57 13.68; Zr97 -0.66 11.03 14.00; O100 -1.70 8.95 14.14; O103 -1.69 12.96 14.26; O107 1.26 10.18 14.98; Si109 1.88 10.63 16.40; H110 1.00 10.45 17.56; H111 3.21 10.04 16.62; Cl112 2.26 12.71 16.33; Cl113 -1.49 10.93 16.34"}, "notes_on_the_results": {"doubts": ["Off the path, the search met a minimum at -1.98 eV in r²SCAN+rVV10, in which bonds have already changed (Si109–Cl113 parted). So there may be an easier way, and no value counts from it."]}, "run_times": ["search for the step's paths with the learned potential PET-MAD and D3(BJ) (113 atoms): 9,928 s on 16 vCPUs (AMD EPYC).", "first guesses at the step's saddles with the learned potential PET-MAD and D3(BJ) (113 atoms): 521 s on 16 vCPUs (AMD EPYC).", "searches for saddles and their ends with a learned potential, and not DFT, 3 runs (113 atoms): 35 to 308 s each on one shared H100.", "turning groups about their bonds, with no energies: 2 s on 4 vCPUs (Intel Xeon).", "relaxations with a learned potential, and not DFT, 2 runs (113 atoms): 35 to 53 s each on one shared H100.", "checks of the proposed structures with the learned potential PET-MAD and D3(BJ), 2 runs (113 atoms): 31 to 504 s each on 8 vCPUs (AMD EPYC).", "r²SCAN+rVV10 relaxation in VASP, with the learned potential PET-MAD choosing the steps, 8 runs (108 to 113 atoms): 354 to 1,437 s each on 32 vCPUs (AMD EPYC).", "r²SCAN+rVV10 single point in VASP, after a rough start in RPBE, 10 runs (108 to 113 atoms): 278 to 562 s each on 32 vCPUs (AMD EPYC, Intel Xeon).", "r²SCAN+rVV10 relaxation of a molecule in VASP, with the learned potential PET-MAD choosing the steps (5 atoms): 144 s on 8 vCPUs (AMD EPYC).", "r²SCAN+rVV10 single point of a molecule in VASP, after a rough start in RPBE (5 atoms): 125 s on 8 vCPUs (AMD EPYC).", "r²SCAN+rVV10 search for saddles and their ends in VASP, with the learned potential PET-MAD choosing the steps (113 atoms): 5,431 s on 32 vCPUs (Intel Xeon).", "search for the lowest product with the learned potential PET-MAD and D3(BJ) (113 atoms): 290 s on 16 vCPUs (Intel Xeon).", "rev-vdW-DF2 single point in VASP, after a rough start in RPBE, 4 runs (108 to 113 atoms): 338 to 431 s each on 16 vCPUs (AMD EPYC, Intel Xeon).", "RPBE single point in VASP, after a rough start in RPBE, 4 runs (108 to 113 atoms): 245 to 313 s each on 16 vCPUs (AMD EPYC, Intel Xeon).", "HSE06-D3(BJ) single point in VASP, after a rough start in RPBE, 4 runs (108 to 113 atoms): 1,000 to 1,647 s each on 32 vCPUs (AMD EPYC).", "rev-vdW-DF2 single point of a molecule in VASP, after a rough start in RPBE (5 atoms): 38 s on 8 vCPUs (AMD EPYC).", "RPBE single point of a molecule in VASP, after a rough start in RPBE (5 atoms): 23 s on 8 vCPUs (AMD EPYC).", "HSE06-D3(BJ) single point of a molecule in VASP, after a rough start in RPBE (5 atoms): 33 s on 8 vCPUs (AMD EPYC).", "r²SCAN+rVV10 force constants by finite differences in VASP, 3 runs (108 to 113 atoms): 5,940 to 11,632 s each on 32 vCPUs (AMD EPYC).", "r²SCAN+rVV10 force constants by finite differences in VASP (5 atoms): 984 s on 8 vCPUs (Intel Xeon)."]}